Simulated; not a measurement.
{"formula": "C17H20O", "space_group": "Cc", "property": "relaxed structure and formation energy", "method": {"name": "r²SCAN+rVV10", "program": "dft", "known_error": "On molecular and organic crystals with hydrogen in our tests, none with a Hubbard U, it put 14 formation energies 0.1 eV per atom below their measured enthalpies, and made volumes 5% too small, on average. Its competing phases and elements may have used any of our builds. Put on one zero, their energies agreed within 0.13 meV per atom in nine of ten, but about one magnetic run in fifty ended in another state."}, "notes": ["A learned potential took the relaxation's first steps, and DFT finished it. No distortion of lower symmetry was looked for, except any that an order of spins or orbitals brings, so the crystal may be unstable against one.", "The hull is built from a list of measured and predicted phases of these elements, in the same method. Most of those were relaxed by a learned potential and then loosely by DFT, which in a few left the potential's cell as it was.", "The formation energy leaves out zero-point energy, which matters with so much hydrogen.", "The cohesive energy is relative to free atoms, and not to free molecules.", "An organic compound can lie far above the hull and still keep, since its bonds change only over high barriers.", "The groups are judged by their atoms' distances, and leave out bonds to metals.", "A label such as C1 counts that element's sites, in the structure's order.", "The formation energy is relative to graphite, H₂ molecules and O₂ molecules.", "Our list of phases has no other structure of this formula, so none was compared.", "In a crystal of molecules, the gap in r²SCAN+rVV10 was typically 35 to 45% narrower than by G₀W₀ in our tests."], "structure": {"cell": {"a": 16.682, "b": 10.108, "c": 7.537, "beta": 92.32}, "sites": [["C", "4a", 0, 0.02, 0], ["C", "4a", 0.0147, 0.2752, 0.862], ["C", "4a", 0.0242, 0.3932, 0.7431], ["C", "4a", 0.0686, 0.2165, 0.1767], ["C", "4a", 0.0733, 0.0959, 0.0616], ["C", "4a", 0.0845, 0.2298, 0.9783], ["C", "4a", 0.1332, 0.2412, 0.3179], ["C", "4a", 0.1657, 0.2724, 0.925], ["C", "4a", 0.1939, 0.3983, 0.9715], ["C", "4a", 0.2135, 0.1917, 0.8224], ["C", "4a", 0.2671, 0.4435, 0.915], ["C", "4a", 0.2869, 0.2369, 0.7648], ["C", "4a", 0.3137, 0.3631, 0.8104], ["C", "4a", 0.3667, 0.2413, 0.2805], ["C", "4a", 0.3729, 0.1006, 0.21], ["C", "4a", 0.4434, 0.2857, 0.3705], ["C", "4a", 0.4516, 0.0828, 0.1172], ["H", "4a", 0.0119, 0.0305, 0.3751], ["H", "4a", 0.0086, 0.2472, 0.2097], ["H", "4a", 0.0363, 0.4819, 0.8241], ["H", "4a", 0.0779, 0.3799, 0.6659], ["H", "4a", 0.1178, 0.195, 0.4434], ["H", "4a", 0.1271, 0.0359, 0.0807], ["H", "4a", 0.1423, 0.3468, 0.3432], ["H", "4a", 0.1579, 0.4609, 0.0542], ["H", "4a", 0.1906, 0.2006, 0.2794], ["H", "4a", 0.1928, 0.0927, 0.7879], ["H", "4a", 0.2887, 0.4596, 0.4543], ["H", "4a", 0.3233, 0.1734, 0.6845], ["H", "4a", 0.3194, 0.249, 0.3765], ["H", "4a", 0.3218, 0.0796, 0.1187], ["H", "4a", 0.3496, 0.3101, 0.173], ["H", "4a", 0.3704, 0.3988, 0.7642], ["H", "4a", 0.3703, 0.0303, 0.3201], ["H", "4a", 0.4556, -0.0166, 0.0611], ["H", "4a", 0.4529, 0.1528, 0.0058], ["H", "4a", 0.4824, 0.4457, 0.0964], ["O", "4a", 0.4316, 0.3963, 0.4725]], "relaxed_in": "r²SCAN+rVV10", "before_relaxation": {"source": "a measured one from the Crystallography Open Database", "space_group": "Cc", "cell": {"a": 16.969, "b": 10.176, "c": 7.738, "beta": 92.8}, "sites": [["C", "4a", 0, 0.0213, 0], ["C", "4a", 0.014, 0.2732, 0.8597], ["C", "4a", 0.023, 0.3879, 0.7385], ["C", "4a", 0.0688, 0.2182, 0.1682], ["C", "4a", 0.0728, 0.097, 0.0577], ["C", "4a", 0.0833, 0.23, 0.9742], ["C", "4a", 0.1333, 0.2437, 0.3058], ["C", "4a", 0.1632, 0.2706, 0.9194], ["C", "4a", 0.1937, 0.394, 0.9651], ["C", "4a", 0.2071, 0.1892, 0.8154], ["C", "4a", 0.2658, 0.4359, 0.9072], ["C", "4a", 0.2792, 0.2315, 0.7559], ["C", "4a", 0.3087, 0.3549, 0.8013], ["C", "4a", 0.3682, 0.246, 0.2774], ["C", "4a", 0.3741, 0.1084, 0.2017], ["C", "4a", 0.4438, 0.2873, 0.3692], ["C", "4a", 0.4518, 0.0937, 0.1115], ["H", "4a", 0.0098, 0.0253, 0.3908], ["H", "4a", 0.0146, 0.2433, 0.2011], ["H", "4a", 0.0308, 0.4691, 0.8076], ["H", "4a", 0.0708, 0.3744, 0.6722], ["H", "4a", 0.1208, 0.198, 0.4126], ["H", "4a", 0.122, 0.0435, 0.0752], ["H", "4a", 0.1373, 0.3383, 0.3281], ["H", "4a", 0.1648, 0.4501, 0.0369], ["H", "4a", 0.1837, 0.2112, 0.266], ["H", "4a", 0.1878, 0.1043, 0.7848], ["H", "4a", 0.2859, 0.4801, 0.4401], ["H", "4a", 0.3083, 0.1756, 0.6842], ["H", "4a", 0.3253, 0.2481, 0.3596], ["H", "4a", 0.3292, 0.0929, 0.1176], ["H", "4a", 0.3548, 0.3092, 0.1833], ["H", "4a", 0.3576, 0.3838, 0.7603], ["H", "4a", 0.3715, 0.0424, 0.2952], ["H", "4a", 0.4541, 0.0053, 0.0585], ["H", "4a", 0.4539, 0.1596, 0.0178], ["H", "4a", 0.4889, 0.4544, 0.0885], ["O", "4a", 0.4325, 0.3953, 0.4736]]}}, "values": {"formation_energy_eV_per_atom": -0.082, "energy_above_hull_meV_per_atom": 155, "cohesive_energy_eV_per_atom": 4.84, "band_gap_eV": 3.59, "gap_is_direct": false, "least_direct_gap_eV": 3.64, "density_g_per_cm3": 1.26, "volume_Å3_per_atom": 8.36, "magnetic_order": "none", "covalent_groups_of_non_metals_per_formula_unit": {"C17H20O": 1}, "dimensions_of_bonding": 0, "is_polar": true, "nearest_neighbours_Å": {"C–H": 1.08, "C–C": 1.34, "C–O": 1.38}, "neighbours": {"C1": "2 H at 1.09 and 1.10 Å (108° apart), 1 O at 1.43 Å and 1 C at 1.50 Å (O–C–C 112°)", "C2 and C8": "3 C at 1.34 to 1.50 Å", "C3, C14, C15 and C17": "2 H at 1.09 to 1.10 Å (105 to 107° apart) and 2 C at 1.49 to 1.53 Å (C–C–C 110 to 113°)", "C4 and C5": "1 H at 1.09 Å and 3 C at 1.50 to 1.54 Å", "C6": "4 C at 1.49 to 1.54 Å", "C7": "3 H at 1.09 Å and 1 C at 1.50 Å", "C9, C10, C11, C12 and C13": "1 H at 1.08 to 1.09 Å and 2 C at 1.39 to 1.40 Å (C–C–C 120 to 121°)", "C16": "2 C at 1.34 and 1.49 Å and 1 O at 1.38 Å", "H1, H2, H3, H4, H5, H6, H7, H8, H9, H10, H11, H12, H13, H14, H15, H16, H17, H18, H19 and H20": "1 C at 1.08 to 1.10 Å", "O": "2 C at 1.38 and 1.43 Å (116° apart)"}, "lowest_mixture_of_other_formulas": [{"formula": "CH4", "space_group": "I-43m", "share_of_atoms": 0.592, "formation_energy_eV_per_atom": -0.258, "structure_is_from": "the Materials Project"}, {"formula": "C", "share_of_atoms": 0.329}, {"formula": "H2O", "space_group": "R-3", "share_of_atoms": 0.079, "formation_energy_eV_per_atom": -1.067, "structure_is_from": "the Materials Project"}], "energy_above_that_mixture_meV_per_atom": 155}, "measured": ["Measured at 100 K: a = 16.969 Å, b = 10.176 Å, c = 7.738 Å and β = 92.80° (Chem.Commun., 2014; COD 7112654). The relaxed volume is 4.8% smaller. In the measured cell, the relaxed fractional coordinates put every atom but H within 0.13 Å of its measured place, and every H within 0.25 Å. A measured place of H is often rough, above all where it was found with X-rays, which hardly see H and put it too near the atom that it is bonded to."], "notes_on_the_results": {"notes": ["The strongest bonds, judged by their lengths, form separate C₁₇H₂₀O groups, and the shortest contact between those is H–H at 2.27 Å. Between atoms other than H it is C–O at 3.20 Å.", "No moments survive from a start with parallel spins.", "The band gap is indirect, from the zone-boundary point k = (1, 0, 0) to a point near k = (0.2, 0.5, 0.3). The least direct gap lies at a point near k = (0.33, 0.31, 0.25). Here k is in the reciprocal axes of the conventional cell."]}, "run_times": {"relaxation_and_ground_state": ["The learned potential PET-MAD, first guess at the structure, which DFT may not use (76 atoms): 79 s on 4 vCPUs (AMD EPYC).", "r²SCAN+rVV10 single point (76 atoms, 18 k-points, spin-polarised): 16 s on 16 vCPUs (AMD EPYC).", "r²SCAN+rVV10 relaxation, 2 runs (76 atoms): 32 s (18 k-points, 12 steps) and 43 s (72 k-points, 2 steps) on 16 vCPUs.", "r²SCAN+rVV10 single point with band energies, 3 runs (76 atoms, 18 k-points): from 30 s (bands at 43 k-points) to 48 s (bands at 15 k-points) on 16 vCPUs (Intel Xeon), summing to 2.0 min.", "Together these used 62 vCPU-minutes."]}}